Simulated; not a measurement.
{"material": "amorphous SiO₂/largely crystalline HfO₂ with an oxide layer of 75% Nb and 25% Mg", "family": "dipole layers between amorphous silica and largely crystalline hafnia", "design": {"dopant": "Mg", "codopant": "Nb", "share": 75}, "added_cations_1e14_per_cm2": {"Mg": 1.81, "Nb": 5.44}, "method": "Learned potentials made this structure. NEP89 quenched the two films, and PET-MAD relaxed them, and then, with every mass set to 25 u, melted the middle of the stack at 5000 K, held it at 3200 K for 4.5 ps, cooled it to 1400 K in 9 ps and then to 100 K, and relaxed it. r²SCAN at 500 eV (PAW, Γ point, dipole correction) then relaxed it for up to 12 steps, towards 0.12 eV/Å. Atoms tagged 0 stayed where the potentials put them, and those tagged 2 moved as one body. The undoped stacks' and crystalline oxides' values were calculated beforehand in the DFT code, with the same PAW files. A threshold shift is the vacuum step of a blank, which is the same stack with a layer of HfO₂, less this stack's.", "check_against_measurements": "This method missed its check: for six elements, differences between mean shifts were 0.32 V off, where 0.25 was allowed and predicting no change gives 0.44. That supports a large change's direction, and not its size. The other quantities are unchecked. No measured shift was compared for Nb.", "limits": "There is no silicon channel, gate metal or fixed charge, and the layer was put at the interface by hand. The potentials have no explicit long-range electrostatics. PET-MAD's energies favour large dipoles more than r²SCAN's do, so it probably exaggerates differences between layers. The slab's free faces can set its gap. The melt's height is fixed by an assumed volume for each oxide, which the added thickness mostly repeats.", "note": "This is one small glass. Its step scatters from glass to glass by 0.6 to 1.2 V, depending on the layer, so only the mean of many is a prediction. A state's shares are as the DFT code divides it among the atoms, and another division would give other shares.", "zero_of_the_shifts": "The blank only adds HfO₂ to HfO₂, which should shift nothing, yet its vacuum step lies 0.26 ± 0.05 V from that of the stack with no layer, for an unknown cause. So the zero of these shifts is unsure by about that much, and those from the blank were mostly more negative than the measured ones. This layer's mean shift is negative from the blank and positive from the stack with no layer, so the calculation doesn't show which way it moves a threshold.", "threshold_shift_of_all_cells_V": {"mean": -0.23, "standard_error": 0.07, "cells": 128, "mean_from_the_stack_with_no_layer": 0.035}, "r2SCAN": {"vacuum_step_hafnia_less_silica_eV": -0.605, "slab_gap_eV": 2.793, "highest_filled_state_shares": {"O": 0.94, "Si": 0.0, "Hf": 0.06, "Nb": 0.0, "Mg": 0.0}, "lowest_empty_state_shares": {"O": 0.32, "Si": 0.02, "Hf": 0.01, "Nb": 0.65, "Mg": 0.01}, "threshold_shift_V": -0.954, "largest_force_left_eV_per_angstrom": 0.086, "dopants": {"Mg": {"effective_coordination_number": 3.47, "oxygen_bond_angstrom": 1.961, "share_of_its_oxygens_on_Si": 0.29, "share_of_its_oxygens_on_Hf": 0.29}, "Nb": {"effective_coordination_number": 4.67, "oxygen_bond_angstrom": 1.921, "share_of_its_oxygens_on_Si": 0.36, "share_of_its_oxygens_on_Hf": 0.36}}, "Si_O_Si_bridges": 43, "oxygens_on_one_Si": 10, "O_O_bonds": 0}, "structure_from_the_learned_potentials": {"cell_angstrom": [10.5, 10.5, 29.0], "elements": "O O Si O O O O Si Si O O Si O O O Si O O Si Si Si O O Si O O O Si O O Si Si O O O O O Si Si O O O Si Si O O Si O O Si O O O O O O O O O Si O Si Si O O O O Si Si O O Si O Hf O Hf O Hf Hf O O Hf Hf O O O O Hf O O O O O O O Hf O Hf O Hf O Hf O O Hf O O Hf O O O Hf O Hf O O O O O Hf O O O Hf O O O O Hf Hf O Hf Hf Hf O O O Hf O O O O O Hf O Nb O O Nb O O Nb Mg Nb Mg O O O O O O Nb O O Nb O O O O", "tags": "0111010001010011100100100000110011000100101011101110101000011010111101111122111211212222112221121111121221112222222211111211121212211212222112221111111111111111111111111", "positions_angstrom": [[2.293, 9.936, 7.037], [7.44, 10.453, 10.147], [3.831, 5.97, 11.436], [2.002, 3.747, 13.677], [10.026, 10.475, 7.242], [6.751, 9.236, 12.446], [7.614, 9.796, 5.934], [3.198, 8.731, 6.443], [0.568, 2.601, 8.51], [10.47, 0.635, 15.97], [9.346, 1.275, 5.145], [1.583, 0.439, 15.724], [1.461, 1.271, 8.518], [9.196, 4.045, 5.277], [5.764, 3.102, 11.343], [6.501, 6.246, 9.695], [7.044, 7.736, 10.089], [6.15, 9.936, 8.089], [1.002, 10.329, 7.937], [7.206, 3.848, 11.568], [3.392, 6.002, 7.319], [3.493, 7.612, 7.596], [7.32, 4.433, 13.092], [0.441, 7.893, 5.642], [5.853, 1.203, 6.127], [0.282, 7.858, 7.284], [1.754, 5.787, 7.386], [6.083, 5.442, 6.584], [9.082, 8.827, 11.105], [5.059, 0.588, 10.454], [0.398, 6.431, 8.094], [9.341, 2.633, 6.066], [7.379, 4.996, 10.372], [3.677, 2.532, 9.686], [2.081, 8.043, 5.371], [0.166, 2.857, 6.968], [4.703, 9.292, 5.961], [3.015, 3.962, 9.439], [6.062, 10.117, 6.473], [10.09, 9.16, 5.061], [9.939, 4.637, 13.634], [6.029, 2.026, 8.588], [0.748, 4.346, 12.76], [9.2, 10.286, 5.837], [0.647, 9.552, 9.36], [1.462, 3.817, 9.057], [10.474, 9.599, 10.84], [9.614, 5.577, 7.499], [10.272, 0.638, 11.358], [4.591, 2.067, 10.919], [9.783, 2.424, 9.455], [6.267, 6.156, 8.028], [5.146, 6.147, 10.556], [4.55, 5.86, 6.118], [0.902, 8.535, 11.711], [10.116, 6.56, 5.131], [7.469, 5.895, 5.811], [5.995, 3.833, 6.588], [8.076, 2.392, 7.046], [6.191, 0.521, 9.288], [4.184, 8.796, 13.638], [9.087, 5.544, 5.922], [9.798, 2.177, 11.052], [3.85, 4.76, 8.289], [2.871, 7.191, 10.973], [0.982, 5.821, 12.106], [3.087, 4.633, 10.897], [1.267, 7.054, 11.1], [6.465, 2.39, 7.07], [8.321, 2.647, 11.514], [0.524, 6.673, 9.68], [7.498, 9.036, 10.983], [6.31, 4.605, 20.308], [8.04, 0.637, 19.789], [4.649, 0.544, 21.929], [8.141, 1.806, 23.508], [2.935, 9.926, 20.266], [9.794, 3.488, 18.746], [2.656, 3.396, 18.279], [6.387, 2.957, 23.937], [8.097, 2.203, 17.948], [2.989, 8.778, 18.533], [9.887, 4.392, 22.406], [6.15, 8.547, 15.545], [4.648, 5.794, 21.924], [9.894, 0.516, 23.882], [1.138, 0.55, 21.925], [4.643, 7.054, 23.505], [2.555, 1.7, 16.187], [4.283, 10.386, 18.087], [9.897, 8.207, 23.935], [8.144, 8.522, 22.122], [4.646, 8.521, 22.117], [6.383, 10.031, 20.27], [9.732, 1.927, 20.04], [4.642, 1.806, 23.508], [7.529, 0.231, 15.223], [4.808, 6.287, 19.8], [0.93, 2.289, 18.258], [4.65, 0.813, 19.826], [8.322, 2.782, 15.42], [1.139, 1.807, 23.507], [2.238, 9.503, 16.051], [1.138, 3.274, 22.116], [1.14, 7.057, 23.502], [2.603, 4.671, 16.54], [2.866, 1.919, 19.787], [1.05, 0.799, 19.786], [6.398, 0.516, 23.88], [4.641, 3.268, 22.113], [2.89, 5.764, 23.867], [9.894, 9.644, 22.409], [8.137, 5.8, 21.925], [2.89, 4.387, 22.403], [8.138, 3.273, 22.118], [1.132, 5.797, 21.922], [4.289, 3.406, 14.819], [2.946, 4.686, 19.905], [2.992, 7.315, 20.108], [6.258, 7.008, 16.939], [1.063, 9.801, 18.423], [2.891, 8.204, 23.933], [6.445, 7.176, 20.289], [1.316, 6.133, 19.832], [5.543, 5.361, 18.051], [6.392, 5.764, 23.881], [9.924, 4.686, 20.343], [6.391, 8.206, 23.939], [8.11, 6.219, 19.826], [6.397, 9.64, 22.411], [8.149, 0.549, 21.927], [9.793, 8.61, 18.28], [6.425, 3.576, 18.593], [6.39, 4.391, 22.408], [4.637, 2.692, 17.91], [9.889, 2.958, 23.935], [2.891, 0.515, 23.876], [8.143, 7.054, 23.509], [2.89, 2.956, 23.933], [8.569, 10.246, 17.88], [9.732, 9.865, 20.22], [1.143, 8.524, 22.111], [9.888, 5.766, 23.877], [2.894, 9.64, 22.408], [4.744, 0.747, 14.683], [3.54, 5.212, 14.877], [0.411, 3.15, 11.723], [0.872, 4.827, 18.294], [8.636, 1.034, 16.333], [1.829, 0.692, 14.092], [3.953, 5.803, 13.029], [8.404, 4.509, 14.754], [4.397, 1.153, 16.635], [3.173, 2.079, 14.013], [2.512, 8.378, 14.494], [9.99, 4.842, 16.156], [4.695, 7.704, 18.148], [4.747, 6.258, 15.613], [6.365, 1.979, 19.851], [1.698, 7.16, 18.03], [3.688, 1.842, 12.259], [5.713, 9.59, 14.103], [9.98, 7.188, 19.716], [10.23, 7.579, 16.562], [0.838, 6.057, 16.539], [1.925, 6.546, 14.961], [7.411, 5.725, 15.692], [8.161, 4.707, 18.441], [7.913, 7.502, 18.103]]}, "structure_after_r2SCAN": {"cell_angstrom": [10.5, 10.5, 29.0], "elements": "O O Si O O O O Si Si O O Si O O O Si O O Si Si Si O O Si O O O Si O O Si Si O O O O O Si Si O O O Si Si O O Si O O Si O O O O O O O O O Si O Si Si O O O O Si Si O O Si O Hf O Hf O Hf Hf O O Hf Hf O O O O Hf O O O O O O O Hf O Hf O Hf O Hf O O Hf O O Hf O O O Hf O Hf O O O O O Hf O O O Hf O O O O Hf Hf O Hf Hf Hf O O O Hf O O O O O Hf O Nb O O Nb O O Nb Mg Nb Mg O O O O O O Nb O O Nb O O O O", "tags": "0111010001010011100100100000110011000100101011101110101000011010111101111122111211212222112221121111121221112222222211111211121212211212222112221111111111111111111111111", "positions_angstrom": [[2.293, 9.936, 7.037], [7.487, 10.465, 10.096], [3.8, 6.013, 11.29], [1.866, 3.877, 13.559], [10.026, 10.475, 7.242], [6.714, 9.242, 12.321], [7.614, 9.796, 5.934], [3.198, 8.731, 6.443], [0.568, 2.601, 8.51], [10.246, 0.774, 15.591], [9.346, 1.275, 5.145], [1.359, 0.54, 15.371], [1.461, 1.271, 8.518], [9.196, 4.045, 5.277], [5.74, 3.082, 11.182], [6.531, 6.258, 9.663], [7.119, 7.733, 10.026], [6.15, 9.936, 8.089], [1.002, 10.329, 7.937], [7.154, 3.849, 11.45], [3.392, 6.002, 7.319], [3.493, 7.612, 7.596], [7.141, 4.525, 12.916], [0.441, 7.893, 5.642], [5.853, 1.203, 6.127], [0.282, 7.858, 7.284], [1.754, 5.787, 7.386], [6.083, 5.442, 6.584], [9.119, 8.839, 11.109], [5.057, 0.567, 10.417], [0.398, 6.431, 8.094], [9.341, 2.633, 6.066], [7.385, 4.972, 10.252], [3.656, 2.49, 9.53], [2.081, 8.043, 5.371], [0.166, 2.857, 6.968], [4.703, 9.292, 5.961], [3.003, 3.934, 9.394], [6.062, 10.117, 6.473], [10.09, 9.16, 5.061], [9.749, 4.742, 13.378], [6.029, 2.026, 8.588], [0.62, 4.425, 12.634], [9.2, 10.286, 5.837], [0.665, 9.556, 9.36], [1.439, 3.833, 9.046], [10.496, 9.632, 10.842], [9.614, 5.577, 7.499], [10.246, 0.665, 11.336], [4.554, 2.063, 10.79], [9.753, 2.403, 9.404], [6.267, 6.156, 8.028], [5.175, 6.198, 10.518], [4.55, 5.86, 6.118], [0.962, 8.572, 11.697], [10.116, 6.56, 5.131], [7.469, 5.895, 5.811], [5.995, 3.833, 6.588], [8.076, 2.392, 7.046], [6.212, 0.522, 9.278], [4.032, 8.939, 13.34], [9.087, 5.544, 5.922], [9.758, 2.194, 11.007], [3.85, 4.76, 8.289], [2.826, 7.166, 10.688], [0.985, 5.868, 11.993], [3.143, 4.6, 10.841], [1.249, 7.098, 11.006], [6.465, 2.39, 7.07], [8.284, 2.659, 11.471], [0.407, 6.717, 9.659], [7.536, 9.039, 10.924], [6.05, 4.752, 19.956], [7.775, 0.785, 19.43], [4.376, 0.689, 21.566], [7.868, 1.951, 23.145], [2.666, 10.078, 19.91], [9.542, 3.629, 18.386], [2.405, 3.521, 17.991], [6.114, 3.102, 23.574], [7.835, 2.308, 17.624], [2.74, 8.925, 18.2], [9.614, 4.536, 22.043], [5.918, 8.723, 15.321], [4.376, 5.939, 21.561], [9.621, 0.66, 23.519], [0.865, 0.694, 21.562], [4.37, 7.198, 23.142], [2.353, 1.776, 15.879], [4.031, 10.518, 17.76], [9.624, 8.352, 23.572], [7.872, 8.667, 21.759], [4.373, 8.666, 21.754], [6.117, 10.185, 19.895], [9.482, 2.064, 19.678], [4.369, 1.951, 23.145], [7.288, 0.382, 14.888], [4.543, 6.434, 19.465], [0.684, 2.421, 17.897], [4.404, 0.978, 19.484], [8.062, 2.922, 15.167], [0.866, 1.951, 23.144], [1.99, 9.59, 15.681], [0.865, 3.418, 21.752], [0.868, 7.202, 23.139], [2.395, 4.797, 16.294], [2.591, 2.061, 19.475], [0.786, 0.932, 19.428], [6.125, 0.66, 23.517], [4.368, 3.413, 21.75], [2.618, 5.909, 23.504], [9.621, 9.788, 22.046], [7.864, 5.944, 21.562], [2.617, 4.532, 22.04], [7.866, 3.417, 21.754], [0.86, 5.942, 21.559], [4.142, 3.526, 14.64], [2.687, 4.828, 19.594], [2.721, 7.471, 19.783], [6.011, 7.157, 16.665], [0.811, 9.932, 18.056], [2.618, 8.349, 23.57], [6.192, 7.311, 19.921], [1.07, 6.286, 19.504], [5.282, 5.491, 17.72], [6.119, 5.909, 23.518], [9.641, 4.82, 19.981], [6.118, 8.35, 23.576], [7.861, 6.349, 19.481], [6.124, 9.784, 22.048], [7.876, 0.693, 21.564], [9.526, 8.746, 17.951], [6.176, 3.716, 18.261], [6.117, 4.536, 22.045], [4.383, 2.798, 17.637], [9.616, 3.103, 23.572], [2.618, 0.66, 23.512], [7.87, 7.199, 23.146], [2.617, 3.1, 23.57], [8.31, 10.375, 17.515], [9.464, 9.998, 19.848], [0.871, 8.668, 21.748], [9.615, 5.91, 23.514], [2.622, 9.784, 22.045], [4.555, 0.875, 14.412], [3.358, 5.314, 14.674], [0.373, 3.193, 11.616], [0.625, 4.973, 17.978], [8.411, 1.161, 16.001], [1.646, 0.834, 13.758], [3.832, 5.969, 12.878], [8.226, 4.66, 14.558], [4.22, 1.286, 16.344], [3.028, 2.19, 13.807], [2.345, 8.453, 14.144], [9.761, 4.948, 15.903], [4.442, 7.849, 17.836], [4.487, 6.471, 15.381], [6.122, 2.138, 19.534], [1.49, 7.279, 17.68], [3.573, 1.935, 12.064], [5.554, 9.72, 13.851], [9.748, 7.324, 19.365], [10.004, 7.707, 16.225], [0.624, 6.21, 16.24], [1.717, 6.643, 14.674], [7.182, 5.893, 15.407], [7.903, 4.837, 18.087], [7.69, 7.645, 17.788]]}, "run_times": ["melt and quench of 2 cells with the learned potential PET-MAD, 64 runs (169 atoms): 3,470 to 7,090 s each on 4 vCPUs (AMD EPYC, Intel Xeon).", "r²SCAN relaxation, 128 runs (169 atoms): 114 to 1,054 s each on 16 vCPUs (AMD EPYC, Intel Xeon).", "HSE06 single point, 4 runs (169 atoms): 475 to 845 s each on 16 vCPUs (AMD EPYC, Intel Xeon)."]}